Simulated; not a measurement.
{"formula": "Ce5Fe2B6", "space_group": "R-3m", "property": "orbital make-up of the electronic states", "method": {"name": "r²SCAN, with Löwdin's projections of the states", "program": "our DFT code", "known_error": "In our tests on 61 crystals, our DFT code and VASP agreed within 0.05 eV on a centre and 1 point on a share nine times in ten, but another choice of orbitals often changes a share by 10 to 60% of itself, and typically moves a centre by 0.1 eV, or by 0.3 for an early metal's d and 0.7 for a metal's p."}, "notes": ["Our DFT code projects the states on free atoms' orbitals, made orthogonal by Löwdin's method, and our own script averages over energy, so counts and shares are approximate.", "A shell's centre is the mean energy of the middle 80% of its filled states, over all its element's atoms, and its marks are the means around their 10% and 90% points. Its count includes its share of the bonds, so a formally empty shell has one too.", "Energies are from the Fermi level, and states are counted down to −12 eV, or −17 for Ce 5d and B 2p. A shell may have gaps between its marks, so its centre is a mean and needn't be a level. Weight in a distant band can pull a mark far out, and the centre too.", "Densities of states are of both spins, and are converged to about 5%, except beside narrow peaks and in dips. Those at the Fermi level are averaged over about 0.1 eV, so beside a steep edge they take in its tail.", "The rest of the states lies in shells that aren't named, such as most elements' outer s, or in no orbital, as between the atoms. Most metals' empty p shells aren't projected on, so their neighbours' counts and shares take in part of that weight.", "The d shell of Ce is wide enough to take in part of the neighbours' states, so its weight in the filled states and at the Fermi level can be too high.", "These states are calculated without spin–orbit coupling, which would split Ce 4f.", "The remaining notes are on the crystal's structure and ground state.", "r²SCAN leaves the 4f electron of trivalent Ce at the Fermi level, which can make an insulator a metal. A partly filled 4f shell has several states in r²SCAN, and a calculation can end in one that is up to 0.1 eV per atom above the lowest.", "r²SCAN can give a metal moments that are too large, or that the real one lacks, and can choose the wrong order."], "caution": "The crystal's structure or ground state is in some doubt; see the notes after the results.", "structure": {"cell": {"a": 5.317, "c": 24.791}, "sites": [["Ce", "3a", 0, 0, 0], ["Ce", "6c", 0, 0, 0.2507], ["Ce", "6c", 0, 0, 0.4165], ["Fe", "6c", 0, 0, 0.1185], ["B", "18g", 0.3321, 0, 0.5]], "relaxed_in": "r²SCAN", "starting_structure": "a calculated one from the Materials Project"}, "values": {"filled_shells": {"Ce 5d": {"electrons_per_atom": 2.4, "centre_eV": -1.92, "lower_mark_eV": -6.1, "upper_mark_eV": -0.4}, "Ce 4f": {"electrons_per_atom": 1.1, "centre_eV": -0.57, "lower_mark_eV": -2.1, "upper_mark_eV": -0.1}, "Fe 3d": {"electrons_per_atom": 6.7, "centre_eV": -2.23, "lower_mark_eV": -4.8, "upper_mark_eV": -0.6}, "B 2p": {"electrons_per_atom": 2.4, "centre_eV": -4.53, "lower_mark_eV": -9.0, "upper_mark_eV": -1.6}}, "states_at_the_fermi_level_per_eV_per_atom": 0.93, "mean_states_per_eV_per_atom_in_ranges_from_the_fermi_level": {"−1.5 to 0 eV": 0.85, "−0.3 to 0 eV": 1.08, "0 to 0.3 eV": 0.86, "0 to 1.5 eV": 3.08}, "shares_at_the_fermi_level_percent": {"Ce 4f": 65, "Ce 5d": 14, "Fe 3d": 12, "B 2p": 4, "the rest": 6}, "states_at_the_fermi_level_per_eV_per_atom_of_its_element": {"Ce 5d": 0.34, "Ce 4f": 1.57, "Fe 3d": 0.7, "B 2p": 0.073}}, "ground_state": {"method": "r²SCAN", "program": "our DFT code", "energy_above_hull_meV_per_atom": 0, "magnetic_order": "ferrimagnetic", "kind_of_order_is_decided_in_this_method": false}, "notes_on_the_results": {"notes": ["Within 1.5 eV of the Fermi level the density of states, per eV and atom and averaged over about 0.1 eV, is highest (4.44) at +0.75 eV. Within 1.5 eV of the Fermi level it is lowest (0.54) at −1.20 eV.", "The remaining notes are on the crystal's structure and ground state.", "The magnetic order is undecided, since most of the net moment is that of Ce spins, alone or in chains or layers, on which the other spins' couplings largely cancel, and no order was obtained that differs only in that these alternate.", "In its magnetic order, a distortion shifts atoms by up to 0.02 Å, which is averaged out in the structure that is given."]}, "run_times": {"this_property": ["Our DFT code, r²SCAN single point with density of states (13 atoms, 8×8×8 k-mesh, 15×15×15 k-mesh for the density of states, spin-polarised): 4.9 min on 16 vCPUs (AMD EPYC)."]}}